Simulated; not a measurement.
{"formula": "SrLa3Au2", "space_group": "Pmc2_1", "property": "plasma frequency and Fermi velocity", "method": {"name": "r²SCAN", "program": "The DFT code and BoltzTraP2 26.3.1", "known_error": "In our tests on 28 metals, its plasma frequencies missed the measured ones by 13% in the median and were mostly too high, most of all in the magnets Fe and FeSn, at 1.7 and 2.6 times the measured."}, "notes": ["BoltzTraP2 interpolated the bands from 648 irreducible k-points. The sums over the Fermi surface are at 300 K, without spin–orbit coupling. The plasma frequency is Drude's, unscreened. All electrons are taken to have one mean free path λ, which isn't calculated. Correlations that make electrons heavier are left out."], "values": {"plasma_frequency_eV": 2.27, "rms_fermi_velocity_1e5_m_per_s": 2.39, "resistivity_times_mean_free_path_1e-16_ohm_m2": 24.9, "lowest_plasma_frequency_eV": 2.04, "highest_plasma_frequency_eV": 2.5, "resistivity_times_mean_free_path_along_best_axis_1e-16_ohm_m2": 19.7, "resistivity_times_mean_free_path_along_worst_axis_1e-16_ohm_m2": 33.4}, "structure": {"cell": {"a": 5.195, "b": 9.327, "c": 7.769}, "sites": [["Sr", "2a", 0, 0.0728, 0], ["La", "2a", 0, 0.3446, 0.3586], ["La", "2b", 0.5, 0.1711, 0.6575], ["La", "2b", 0.5, 0.4157, 0.0187], ["Au", "2a", 0, 0.3433, 0.7523], ["Au", "2b", 0.5, 0.1537, 0.2677]], "relaxed_in": "r²SCAN", "starting_structure": "a calculated one from the Alexandria database"}, "ground_state": {"method": "r²SCAN", "program": "dft", "energy_above_hull_meV_per_atom": 27, "magnetic_order": "none"}, "notes_on_the_results": {"notes": ["The plasma frequency is 2.50 eV along a, 2.25 along c and 2.04 along b, with a root mean square of 2.27. On their own k-mesh, these sums have 1.08 states per eV and atom at the Fermi level.", "The resistivity times λ is 19.7 × 10⁻¹⁶ Ω m² along a, 25.0 along c and 33.4 along b, with a harmonic mean of 24.9."]}, "run_times": {"this_property": ["r²SCAN single point with band energies, 7 runs (12 atoms, 120 k-points): from 23 s (bands at 45 k-points) to 73 s (bands at 648 k-points) on 16 vCPUs (AMD EPYC), summing to 5.7 min.", "BoltzTraP2, band interpolation and Boltzmann transport, 4 runs (12 atoms): from 3 s (8 bands, 45 irreducible k-points) to 5 s (9 bands, 648 irreducible k-points) on 4 vCPUs (AMD EPYC), summing to 14 s.", "Together these used 91 vCPU-minutes."]}}